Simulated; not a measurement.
{"formula": "CaAu3Sn3", "space_group": "P2_1/m", "property": "electric field gradients and quadrupole couplings", "method": {"name": "r²SCAN", "program": "dft", "known_error": "These runs use's own PAW data, which differ from the ground state's."}, "notes": ["The gradients are for atoms at rest. Vzz is the tensor's principal value of largest size. A coupling is the size of eQVzz/h, for the isotope's tabulated quadrupole moment Q (Stone, IAEA, INDC(NDS)-0833, 2021). A site's number counts its element's sites in the structure's order.", "Spin–orbit coupling is left out, which can move the gradients at and beside Au and Sn. In our tests it moved some heavy elements' by next to nothing, and Bi's in Bi₂Se₃ by over half."], "caution": "Some of these results are doubtful; see the notes after them.", "structure": {"cell": {"a": 8.637, "b": 4.687, "c": 9.241, "beta": 117.31}, "sites": [["Ca", "2e", 0.1692, 0.25, 0.3191], ["Au", "2e", 0.0108, 0.25, 0.6023], ["Au", "2e", 0.5826, 0.25, 0.4736], ["Au", "2e", 0.8903, 0.25, 0.9279], ["Sn", "2e", 0.2272, 0.25, 0.9483], ["Sn", "2e", 0.5291, 0.25, 0.751], ["Sn", "2e", 0.7474, 0.25, 0.2791]], "relaxed_in": "r²SCAN", "starting_structure": "a calculated one from the Alexandria database"}, "values": {"sites": {"Ca": {"Vzz_1e21_V_per_m2": -1.72, "asymmetry": 0.46, "isotope": "43Ca", "quadrupole_coupling_size_MHz": 1.7, "highest_NQR_line_MHz": 0.356}, "Au1": {"Vzz_1e21_V_per_m2": 17.7, "asymmetry": 0.35, "Vzz_axis": "at 78° to its shortest bond (to Sn)", "isotope": "197Au", "quadrupole_coupling_size_MHz": 234, "highest_NQR_line_MHz": 120}, "Au2": {"Vzz_1e21_V_per_m2": 21.4, "asymmetry": 0.05, "Vzz_axis": "at 90° to its shortest bond (to Sn)", "isotope": "197Au", "quadrupole_coupling_size_MHz": 284, "highest_NQR_line_MHz": 142}, "Au3": {"Vzz_1e21_V_per_m2": 21.6, "asymmetry": 0.01, "Vzz_axis": "along c", "isotope": "197Au", "quadrupole_coupling_size_MHz": 285, "highest_NQR_line_MHz": 143}, "Sn1": {"Vzz_1e21_V_per_m2": -8.46, "asymmetry": 0.69}, "Sn2": {"Vzz_1e21_V_per_m2": -8.73, "asymmetry": 0.95}, "Sn3": {"Vzz_1e21_V_per_m2": 9.61, "asymmetry": 0.81}}}, "ground_state": {"method": "r²SCAN", "program": "dft", "energy_above_hull_meV_per_atom": 75, "magnetic_order": "none"}, "notes_on_the_results": {"notes": ["By Löwdin's projections in the DFT code, Au1's d orbitals hold 9.69 electrons, and dxy + dx²−y² − (dxz + dyz)/2 − dz² is −0.06, with z along the axis of Vzz; Au2's d orbitals hold 9.67 electrons, and dxy + dx²−y² − (dxz + dyz)/2 − dz² is −0.05, with z along the axis of Vzz; Au3's d orbitals hold 9.67 electrons, and dxy + dx²−y² − (dxz + dyz)/2 − dz² is −0.05, with z along the axis of Vzz. These counts move charge from anions to cations, so they compare only between sites with like neighbours, and to about 0.03 electron. A positive imbalance makes Vzz more positive, but uneven p orbitals, which aren't counted, often outweigh it.", "The gradient at Au1, Au2 and Au3 is less sure than the known error says. Those of linear gold(I) were 11 to 38% too small, and those of square-planar gold(III) up to 1.9 mm/s off, most of all where the measured one is near zero.", "At Ca, Sn1, Sn2 and Sn3, a coarser mesh of k-points may change the gradient by up to a quarter, or by 0.04 × 10²¹ V/m² where it is small.", "Where the asymmetry is near 1, Vzz's sign and axis say little."]}, "run_times": {"this_property": ["r²SCAN single point with electric field gradients (14 atoms, 540 k-points): 1.9 min on 16 vCPUs (Intel Xeon).", "r²SCAN single point with electric field gradients on a coarser k-mesh as a check (14 atoms, 288 k-points): 3.8 min on 4 vCPUs (Intel Xeon).", "r²SCAN single point (14 atoms, 288 k-points): 43 s on 16 vCPUs (Intel Xeon).", "Together these used 56 vCPU-minutes."]}}